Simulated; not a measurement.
{"formula": "ErInSnCl6", "space_group": "P312", "property": "band gap", "method": {"name": "HSE06, without phonons or spin–orbit coupling, but for the values that name the coupling", "program": "our DFT code"}, "notes": ["HSE06's band edges were sought on its k-mesh, at points where the ground state's bands lie at or near their edges, and where its own levels pointed to a narrower gap. So a place that symmetry doesn't fix is usually taken from those bands, and is only rough.", "Real 4f levels can lie within the gap, and absorb light below it.", "Coordinates of k are in the reciprocal axes of the conventional cell.", "The remaining notes are on the crystal's structure and ground state.", "Er is calculated as trivalent, with its 4f electrons held in the core, so their moment and levels are left out. Its PAW file is pslibrary's, regenerated with an added f projector that was set by agreement with VASP.", "The ground state's values with spin–orbit coupling are our DFT code's without it, plus the changes that VASP finds in r²SCAN, since our DFT code can't add it with our PAW files that hold 4f electrons in the core."], "caution": "The crystal's structure or ground state is in some doubt; see the notes after the results.", "values": {"band_gap_eV": 4.05, "gap_type": "indirect, but nearly direct", "valence_top_at": "Γ", "conduction_bottom_at": "near k = (0.33, 0.33, 0.06)", "least_direct_gap_eV": 4.08, "least_direct_gap_at": "Γ", "band_gap_with_spin_orbit_eV": 3.9, "least_direct_gap_with_spin_orbit_eV": 4.02}, "structure": {"cell": {"a": 7.16, "c": 6.364}, "sites": [["Er", "1a", 0, 0, 0], ["In", "1d", "1/3", "2/3", 0.5], ["Sn", "1e", "2/3", "1/3", 0], ["Cl", "6l", 0.3104, 0.0248, 0.2359]], "relaxed_in": "r²SCAN+rVV10", "starting_structure": "a calculated one from the Alexandria database"}, "ground_state": {"method": "r²SCAN+rVV10", "program": "our DFT code", "energy_above_hull_meV_per_atom": 56, "band_gap_eV": 3.53, "band_gap_with_spin_orbit_eV": 3.38, "magnetic_order_without_4f_moments": "none"}, "notes_on_the_results": {"notes": ["The gap with spin–orbit coupling is HSE06's, less the 0.15 eV that the coupling takes from the gap in VASP's r²SCAN on this structure. That is only an estimate, and may be too wide, since VASP's band edges weren't searched for. The least direct gap with it is estimated in the same way. The coupling can't be added in our DFT code, since our PAW files with 4f electrons in the core are only scalar-relativistic.", "The remaining notes are on the crystal's structure and ground state.", "The ground state's band edges weren't searched for again with spin–orbit coupling, so its gap with that may be too wide."], "on_the_method": {"known_error": "In our tests on ten ionic halides to which it gave 4 to 6 eV, HSE06 was 1.1 to 2.6 eV narrower than the measured band gap."}}, "run_times": {"this_property": ["Our DFT code, HSE06 single point with band energies (9 atoms, 3×3×3 k-mesh, bands at 5 k-points): 57 s on 16 vCPUs (Intel Xeon)."]}}